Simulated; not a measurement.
{"formula": "GaPO2S2", "space_group": "P1", "property": "refractive index and optical absorption", "method": {"name": "r²SCAN by independent particles, moved to HSE06's gap, without excitons, local fields, phonons or spin–orbit coupling", "program": "dft", "known_error": "In our tests on 54 crystals with direct gaps over 1.2 eV, it missed the refractive index measured below the gap by 3% on average, while Abbe numbers were about a quarter too high, and absorption near the edge was often only half the measured."}, "notes": ["Local fields, which are strong in a molecule or a molecular ion, would lower the index most along its bonds, and can halve the birefringence.", "Coordinates of k are in the reciprocal axes of the conventional cell.", "The remaining notes are on the crystal's structure and ground state.", "The gap in r²SCAN is typically 20 to 30% too narrow, by our tests."], "structure": {"cell": {"a": 5.099, "b": 5.349, "c": 5.424, "alpha": 94.08, "beta": 115.55, "gamma": 114.75}, "sites": [["Ga", "1a", 0, 0, 0], ["P", "1a", 0.4985, 0.2301, 0.7688], ["O", "1a", 0.2513, 1.0004, 0.8345], ["O", "1a", 0.7231, 0.1203, 0.7445], ["S", "1a", 0.2837, 0.3543, 0.4252], ["S", "1a", 0.759, 0.6021, 0.1072]], "relaxed_in": "r²SCAN", "starting_structure": "a calculated one from the Open Quantum Materials Database"}, "values": {"refractive_index_at_long_wavelengths": 1.94, "electronic_permittivity": 3.77, "refractive_index_at_589_nm": 1.99, "refractive_index_at_589_nm_by_polarisation": {"at 5° from a": 1.81, "at 28° from b": 2.02, "at 47° from c": 2.13}, "birefringence_at_long_wavelengths": 0.287, "birefringence_at_589_nm": 0.324, "abbe_number": 27, "onset_of_direct_absorption_at_1_per_μm_eV": 4.74, "onset_above_band_gap_eV": 0.42, "onset_of_direct_absorption_at_10_per_μm_eV": 4.99, "direct_absorption_at_589_nm_per_μm": 0, "efficiency_of_an_ideal_solar_cell_0.5_μm_thick_by_direct_absorption_percent": 0.0}, "ground_state": {"method": "r²SCAN", "program": "dft", "energy_above_hull_meV_per_atom": 83, "magnetic_order": "none"}, "notes_on_the_results": {"notes": ["Every transition is moved up by 0.84 eV, which makes the least direct gap 4.74 eV, as in HSE06. The band gap in HSE06 is 4.32 eV, and without phonons nothing is absorbed between the two.", "The transition across r²SCAN's least direct gap, at a point near k = (−0.05, 0.24, 0.43), is weak: its Kane energy 2|p|²/m is 0.63 eV, as a mean over polarisations. The first transition at that point whose mean Kane energy is 1 eV or more lies 1.33 eV higher.", "The polarisations' onsets lie close together: their spread, from where one reaches 1 per μm to where all do, is 0.08 eV.", "Up to 12 eV, the mean ε₂, smoothed by 0.1 eV, has peaks of 6.1 at 7.1 eV and 6.1 at 7.7 eV.", "The onsets share the error of HSE06's gap. In our tests on crystals other than halides to which it gave 4 to 6 eV, HSE06 missed 14 measured band gaps by 0.4 eV on average, nearly always too narrow, and 28 edges of absorption by as much, either way."]}, "run_times": {"this_property": ["HSE06 single point with band energies (6 atoms, 60 k-points, bands at 7 k-points): 13 s on 16 vCPUs (AMD EPYC).", "r²SCAN single point with independent-particle optics (6 atoms, 150 k-points, 45 bands, k·p interpolation between the k-points): 32 s on 4 vCPUs (AMD EPYC).", "r²SCAN single point with independent-particle optics (6 atoms, 150 k-points, 1 k-point for the optics, 13 empty bands): 17 s on 4 vCPUs (AMD EPYC).", "Together these used 6.7 vCPU-minutes."]}}